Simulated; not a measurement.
{"formula": "Rb2Cu3PaCl12", "space_group": "C2/m", "property": "magnetic ground state among collinear orders", "method": {"name": "r²SCAN+U+rVV10 (U = 3 eV on Cu)", "program": "dft", "known_error": "It can choose the wrong order, or give one to a crystal that really has none, and on three antiferromagnets of divalent Cu in our tests, r²SCAN with a U made the strongest coupling 1.3 to 1.9 times the measured one."}, "notes": ["The moments are spins alone, and a site's is that within a sphere whose radius is about 0.4 of its atom's shortest bond.", "A label such as Cu2 counts that element's sites, in the structure's order.", "The values with spin–orbit coupling rest on a further run, with no atom moved and the spins started along c. All the others leave it out.", "Few compounds of Pa have been made, so a missing competing phase is likelier than usual."], "caution": "Some of these results are doubtful; see the notes after them.", "structure": {"cell": {"a": 12.818, "b": 8.823, "c": 9.888, "beta": 112.83}, "sites": [["Rb", "4i", 0.4298, 0, 0.7585], ["Cu", "2a", 0, 0, 0], ["Cu", "4e", 0.25, 0.25, 0], ["Pa", "2c", 0, 0, 0.5], ["Cl", "4i", 0.1883, 0, 0.4704], ["Cl", "4i", 0.3106, 0, 0.998], ["Cl", "8j", 0.0743, 0.2058, 0.6971], ["Cl", "8j", 0.13, 0.1818, 0.1148]], "relaxed_in": "r²SCAN+U+rVV10 (U = 3 eV on Cu)", "starting_structure": "a calculated one from the Alexandria database"}, "values": {"magnetic_order": "ferrimagnetic", "kind_of_order_is_decided_in_this_method": false, "net_moment_μB_per_formula_unit": 0.0, "site_moments_μB": {"Cu2": 0.28, "Cu1": -0.52, "Cl2": 0.06, "Cl4": -0.04}, "spin_polarisation_at_fermi_level_percent": null, "whole_band_gap_of_the_insulating_spin_eV": 0.55, "with_spin_orbit": {"sizes_of_spin_moments_μB": {"Cu": {"from": 0.28, "to": 0.52}}}, "without_it_on_the_same_k_points": {"sizes_of_spin_moments_μB": {"Cu": {"from": 0.28, "to": 0.52}}}, "list_of_orders": [{"order": "the ground state's order (spins opposed in all of the Cu1–Cu2 pairs at 3.89 Å, none of the Cu2–Cu2 pairs at 4.41 Å and all of the Cu1–Cu2 pairs at 9.40 Å)", "energy_meV_per_magnetic_atom": 0}, {"order": "spins opposed in all of the Cu1–Cu2 pairs at 3.89 Å, none of the Cu2–Cu2 pairs at 4.41 Å and none of the Cu1–Cu2 pairs at 9.40 Å", "energy_meV_per_magnetic_atom": 0.0}, {"order": "spins opposed in half of the Cu1–Cu2 pairs at 3.89 Å, none of the Cu2–Cu2 pairs at 4.41 Å and half of the Cu1–Cu2 pairs at 9.40 Å", "energy_meV_per_magnetic_atom": 6.4}, {"order": "spins opposed in half of the Cu1–Cu2 pairs at 3.89 Å, all of the Cu2–Cu2 pairs at 4.41 Å and half of the Cu1–Cu2 pairs at 9.40 Å", "energy_meV_per_magnetic_atom": 31}]}, "ground_state": {"method": "r²SCAN+U+rVV10", "program": "dft", "energy_above_hull_meV_per_atom": 59}, "notes_on_the_results": {"notes": ["Another order lies about as low in the rougher runs, and the net moment is small, so the kind of order isn't decided.", "By their coarse meshes of k-points, the list's energies can be several meV off.", "The crystal's relaxation began in space group R-3m with 18 atoms in the primitive cell, and didn't keep that symmetry.", "The crystal's strongest bonds, judged by their lengths, formed layers before its relaxation, and now form a three-dimensional network.", "Spins are opposed in all of the Cu1–Cu2 pairs at 3.89 Å and in none of the Cu2–Cu2 pairs at 4.41 Å. The pairs that Cl bridges at over 140° are Cu–Cl–Cu at 4.41 Å (141°), all parallel.", "This is the lowest state found from eight collinear starts. The list's distances and energies, per Cu, are from rougher runs with fewer k-points, on the structure relaxed from parallel spins. Some spins of a parallel start turned over by themselves, so there is no relaxed parallel state to compare with. The list leaves out further states, from +13.6 up.", "The electrons with a U may settle in several states, and this is the lowest that a search found in this cell.", "It is a half-metal, with its gap in the spin of the positive moments. An edge of that gap is close to the Fermi level, so the crystal may only be near one.", "The crystal comes out as a metal with its U, which suits insulators: a U favours moments, and an order of charges or orbitals that would open a gap can be missed.", "No value is given for the spin polarisation at the Fermi level, since the k-mesh may be too coarse for it."]}}